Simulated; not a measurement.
{"formula": "Ti4In3", "space_group": "P6_3/m", "property": "Bader charges", "method": {"name": "r²SCAN, with Bader's analysis of the density", "program": "our DFT code", "known_error": "In our tests on over 100 crystals, our DFT code's and VASP's mean charges of an element differed by 0.01 e in the median, and by about 0.3 e at most, in perchlorates, where our DFT code's match a calculation with all the electrons."}, "notes": ["Sites are numbered by element in the order of the structure's list, and are given only where an element's atoms differ by 0.05 e or more.", "A Bader charge is not an oxidation state: in a salt it's usually smaller, and in an alloy it also counts how the atoms share the space.", "Our own script averages the atoms' charges, and gives any maximum of the density on a bond between two like atoms of a non-metal or metalloid to those atoms.", "Electrons between the atoms, as in an electride, count as an atom's unless the density has a maximum there.", "The remaining notes are on the crystal's structure and ground state.", "r²SCAN can give a metal moments that are too large, or that the real one lacks, and can choose the wrong order."], "caution": "The crystal's structure or ground state is in some doubt; see the notes after the results.", "values": {"mean_charges_e": {"Ti": 0.64, "In": -0.85}, "charges_of_unlike_sites_e": {"Ti1": 0.86, "Ti2": 0.57}, "mean_basin_volumes_Å3": {"Ti": 15.0, "In": 24.8}}, "structure": {"cell": {"a": 8.029, "c": 4.823}, "sites": [["Ti", "2c", "1/3", "2/3", 0.25], ["Ti", "6h", 0.0243, 0.2209, 0.25], ["In", "6h", 0.4584, 0.3745, 0.25]], "relaxed_in": "r²SCAN", "starting_structure": "a calculated one from the Open Quantum Materials Database"}, "ground_state": {"method": "r²SCAN", "program": "our DFT code", "energy_above_hull_meV_per_atom": 87, "magnetic_order": "antiferromagnetic"}, "notes_on_the_results": {"notes": ["The remaining notes are on the crystal's structure and ground state.", "In its magnetic order, a distortion strains the crystal by up to 0.7% and shifts atoms by up to 0.05 Å, which is averaged out in the structure that is given."]}, "run_times": {"this_property": ["Our DFT code, r²SCAN single point with Bader charges (28 atoms, 180 k-points, spin-polarised): 2.1 min on 16 vCPUs (AMD EPYC)."]}}